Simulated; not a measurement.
{"material": "amorphous Al₆₁Ti₃₉ oxide", "nominal_atomic_percent": {"Al": 22.63, "O": 62.89, "Ti": 14.47}, "how_its_cells_were_made": "The learned potential PET-MAD-S 1.6 cooled 6 melts of about 97 atoms (starting temperature 3000 to 3500 K) at 65 to 78 K/ps, with its pressure corrected to DFT's, to 45% of their starting temperature, and then to 300 K in a few ps. VASP, in r²SCAN+rVV10 without spin, then relaxed each glass's atoms and volume at 0 K. Springs kept the hot anions from pairing. So fast a quench leaves more disorder than a real glass has, and the composition may really crystallise or unmix.", "cell": "Number 5 of 6. One cell's values scatter about the glass's.", "atoms_in_the_cell": {"Al": 22, "O": 61, "Ti": 14}, "structure": {"method": "A learned potential's quench, last relaxed in r²SCAN+rVV10 by our DFT code.", "cubic_cell_side_angstrom": 10.037, "positions_angstrom": {"Al": [[8.75, 2.73, 9.01], [6.44, 3.64, 7.41], [5.41, 1.16, 5.38], [3.02, 6.8, 0.59], [8.44, 1.38, 6.05], [9.34, 3.59, 4.11], [7.58, 3.02, 1.55], [9.46, 4.84, 7.1], [9.64, 8.79, 5.0], [9.66, 0.79, 1.17], [7.26, 8.49, 6.83], [5.68, 6.25, 5.52], [4.53, 1.63, 2.69], [4.78, 3.91, 0.35], [8.41, 6.27, 4.45], [3.97, 1.86, 8.04], [1.0, 0.51, 8.6], [0.22, 4.92, 1.22], [5.99, 1.16, 0.08], [2.22, 2.3, 0.91], [3.28, 9.45, 9.66], [6.18, 3.8, 4.26]], "O": [[5.22, 2.29, 6.84], [8.64, 9.66, 6.28], [9.67, 1.15, 9.48], [5.47, 0.06, 3.69], [3.23, 0.35, 2.88], [1.67, 6.1, 1.57], [8.98, 3.84, 0.59], [9.76, 2.15, 5.06], [8.55, 1.55, 2.24], [9.82, 7.21, 3.84], [7.27, 9.13, 1.56], [0.07, 3.43, 8.03], [1.15, 1.32, 1.86], [2.86, 3.27, 7.73], [0.87, 9.82, 4.26], [9.29, 6.53, 0.86], [4.21, 5.4, 6.37], [5.28, 4.69, 8.65], [6.24, 4.23, 1.33], [7.87, 2.4, 7.37], [7.72, 3.67, 3.36], [4.95, 2.55, 4.18], [7.58, 6.5, 2.89], [3.89, 0.05, 8.05], [4.25, 7.75, 9.49], [8.34, 9.12, 3.73], [7.17, 1.45, 4.82], [3.58, 0.29, 5.49], [7.37, 7.15, 5.54], [0.25, 4.59, 2.99], [0.07, 5.96, 8.44], [5.65, 7.31, 7.28], [4.23, 5.53, 1.0], [8.1, 7.73, 8.26], [4.83, 2.35, 9.47], [9.12, 4.9, 5.35], [7.34, 2.26, 9.92], [1.19, 0.95, 6.95], [5.02, 7.69, 2.14], [6.58, 9.74, 9.14], [4.7, 7.74, 4.93], [5.49, 5.41, 3.8], [6.75, 6.78, 0.36], [5.96, 9.67, 6.35], [6.14, 1.65, 1.9], [3.07, 7.58, 7.06], [2.36, 2.78, 4.95], [9.98, 9.15, 1.61], [2.4, 7.93, 3.44], [1.5, 3.82, 0.29], [2.66, 5.33, 4.24], [2.38, 1.15, 9.57], [2.58, 5.99, 8.99], [7.88, 4.82, 8.09], [6.48, 4.51, 5.85], [4.71, 9.98, 0.65], [3.72, 2.84, 1.62], [1.45, 8.85, 8.74], [2.5, 8.55, 1.01], [0.39, 7.78, 6.27], [1.39, 5.12, 6.65]], "Ti": [[1.32, 7.34, 7.66], [2.79, 4.36, 5.77], [1.59, 1.2, 5.27], [4.23, 8.97, 6.55], [1.69, 9.47, 2.46], [4.4, 6.25, 8.09], [7.28, 0.45, 3.16], [5.93, 8.54, 0.21], [4.25, 8.64, 3.46], [1.64, 4.32, 8.53], [5.86, 5.93, 2.04], [8.25, 6.31, 9.24], [8.56, 7.89, 2.04], [1.46, 6.27, 3.38]]}}, "density": {"method": "The volume that VASP's r²SCAN+rVV10 gave after the learned potential's quench.", "known_error": "It was 4% from the measured density (root mean square) in 45 oxide glasses and dense films.", "g_per_cm3": 3.68}, "thermal_conductivity": {"method": "Calculated by the harmonic theory of Allen and Feldman, in r²SCAN+rVV10 without spin, by our plane-wave PAW DFT code. That relaxed the cell's atoms again at its volume, to 0.003 eV/Å, and found its force constants by perturbation theory, at 500 eV and Γ. They were interpolated to 4×4×4 wavevectors, with the long-ranged forces of the Born charges. A mode's diffusivity sums its couplings to the others by the heat flux, and we gave that sum's delta function a Gaussian's standard deviation of 1.5 meV, which is four spacings of the lower half of the modes. The modes have Bose–Einstein statistics, and the structure is frozen at every temperature. Anharmonicity, the long free paths of sound waves, any electrons' heat and a film's interfaces are left out.", "known_error": "It usually reads low, and it failed its check on films. For about 55 bulk oxide glasses at room temperature, it gave a median 0.8 of the measured value, and 0.65 to 1.1 for eight in ten. About a quarter of those were measured as diffusivities, which we multiplied by our own heat capacities. For 19 oxide and nitride films the median was 0.8 too, but that range was 0.5 to 1.6, and it predicted the changes between one laboratory's films no better than assuming none. In–Zn and In–Ga–Zn oxides read 0.45 to 0.75, and no oxide of Hf or Zr could be checked. Other temperatures are nearly unchecked, and the cold values can be much lower still, as Si₃N₄'s was at 100 K.", "cautions": ["Some of these results are doubtful; see the notes after them."], "at_300_k_w_per_m_k": 1.49, "along_x_y_and_z_at_300_k_w_per_m_k": [1.46, 1.58, 1.42], "by_temperature_w_per_m_k": {"100 K": 0.563, "150 K": 0.902, "200 K": 1.16, "250 K": 1.35, "300 K": 1.49, "400 K": 1.66, "500 K": 1.76, "600 K": 1.82}, "notes_on_the_results": {"cautions": ["In this cell, halving or doubling the Gaussian changes the value at 100 K by 12%."]}}, "dielectric_response": {"method": "Perturbation theory in r²SCAN+rVV10 by our DFT code, on a shifted 2×2×2 mesh, with the ions' part from the harmonic modes at Γ. One soft mode can dominate that part in a cell.", "known_error": "These weren't themselves checked against measurements. In 356 oxide cells both constants were a median 2% above those of a method in VASP, whose static constant erred by about 25% against measured oxides. That one was 1.6 to 1.8 times too high for five of nine films with much La or Zr, and only 0.4 to 0.6 of the four highest measured constants, those of Nb₂O₅, SrTa₂O₆, LaLuO₃ and a bismuth borate.", "electronic_dielectric_constant": 4.04, "static_dielectric_constant": 16.8, "mean_born_charges_e": {"Al": 3.13, "O": -2.2, "Ti": 4.66}}, "run_times": ["r²SCAN+rVV10 relaxation, perturbation theory with a field and Allen–Feldman sums in our DFT code (97 atoms): 367 s on 16 vCPUs (AMD EPYC)."]}